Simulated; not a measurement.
{"formula": "SrAuZnGe2", "space_group": "I-4m2", "property": "Bader charges", "method": {"name": "r²SCAN, with Bader's analysis of the density", "program": "our DFT code", "known_error": "In our tests on over 100 crystals, our DFT code's and VASP's mean charges of an element differed by 0.01 e in the median, and by about 0.3 e at most, in perchlorates, where our DFT code's match a calculation with all the electrons."}, "notes": ["A Bader charge is not an oxidation state: in a salt it's usually smaller, and in an alloy it also counts how the atoms share the space.", "Our own script averages the atoms' charges, and gives any maximum of the density on a bond between two like atoms of a non-metal or metalloid to those atoms.", "Electrons between the atoms, as in an electride, count as an atom's unless the density has a maximum there.", "The values leave out spin–orbit coupling."], "values": {"mean_charges_e": {"Sr": 1.41, "Au": -0.8, "Zn": 0.26, "Ge": -0.43}, "mean_basin_volumes_Å3": {"Sr": 18.7, "Au": 24.9, "Zn": 16.0, "Ge": 22.0}}, "structure": {"cell": {"a": 4.386, "c": 10.762}, "sites": [["Sr", "2a", 0, 0, 0], ["Au", "2c", 0, 0.5, 0.25], ["Zn", "2d", 0, 0.5, 0.75], ["Ge", "4e", 0, 0, 0.3833]], "relaxed_in": "r²SCAN", "starting_structure": "a calculated one from the Alexandria database"}, "ground_state": {"method": "r²SCAN", "program": "our DFT code", "energy_above_hull_meV_per_atom": 13, "magnetic_order": "none"}, "run_times": {"this_property": ["Our DFT code, r²SCAN single point with Bader charges (5 atoms, 864 k-points): 22 s on 4 vCPUs (AMD EPYC)."]}}